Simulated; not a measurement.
{"formula": "Hf2ON2", "space_group": "P1", "property": "band gap", "method": {"name": "HSE06, without phonons or spin–orbit coupling, but for the values that name the coupling", "program": "dft", "known_error": "In our tests on 150 semiconductors to which it gave 1 to 4 eV, HSE06 missed the measured gap by 0.3 eV on average, and was up to about 1 eV too narrow in ionic ones."}, "notes": ["The change that spin–orbit coupling makes to the gap is from HSE06 made self-consistent with it.", "Coordinates of k are in the reciprocal axes of the conventional cell."], "caution": "The crystal's structure or ground state is in some doubt; see the notes after the results.", "values": {"band_gap_eV": 3.02, "gap_type": "indirect", "valence_top_at": "zone-boundary point k = (0.5, 0.5, −0.5)", "conduction_bottom_at": "Γ", "least_direct_gap_eV": 3.12, "least_direct_gap_at": "Γ", "band_gap_with_spin_orbit_eV": 3.0, "least_direct_gap_with_spin_orbit_eV": 3.12}, "structure": {"cell": {"a": 8.661, "b": 8.711, "c": 8.717, "alpha": 109.64, "beta": 109.39, "gamma": 109.21}, "sites": [["Hf", "1a", 0, 0, 0], ["Hf", "1a", 0.0004, 0.4891, 0.4971], ["Hf", "1a", 0.0378, 0.75, 0.2847], ["Hf", "1a", 0.2128, 0.4725, 0.2613], ["Hf", "1a", 0.2459, 0.7788, 0.0293], ["Hf", "1a", 0.2477, 0.2821, 0.5332], ["Hf", "1a", 0.2816, 0.0357, 0.7491], ["Hf", "1a", 0.4582, 0.2428, 0.216], ["Hf", "1a", 0.5003, 0.4999, 0.9976], ["Hf", "1a", 0.4997, 0.9983, 0.5094], ["Hf", "1a", 0.5442, 0.762, 0.7849], ["Hf", "1a", 0.7274, 0.9651, 0.2574], ["Hf", "1a", 0.7486, 0.7138, 0.4641], ["Hf", "1a", 0.7525, 0.2159, 0.9662], ["Hf", "1a", 0.7872, 0.5267, 0.7368], ["Hf", "1a", 0.9627, 0.2472, 0.709], ["O", "1a", 0.0088, 0.2332, 0.9636], ["O", "1a", 0.0318, 0.774, 0.5455], ["O", "1a", 0.4556, 0.7245, 0.9905], ["O", "1a", 0.4656, 0.5067, 0.2317], ["O", "1a", 0.5147, 0.043, 0.2674], ["O", "1a", 0.5388, 0.4933, 0.7712], ["O", "1a", 0.5467, 0.2777, 0.012], ["O", "1a", 0.9919, 0.7654, 0.0375], ["N", "1a", 0.0475, 0.538, 0.7741], ["N", "1a", 0.229, 0.9845, 0.9528], ["N", "1a", 0.2327, 0.2677, 0.7827], ["N", "1a", 0.2423, 0.2284, 0.2714], ["N", "1a", 0.2562, 0.0297, 0.4855], ["N", "1a", 0.2773, 0.5481, 0.5378], ["N", "1a", 0.277, 0.7249, 0.2557], ["N", "1a", 0.4877, 0.9578, 0.7306], ["N", "1a", 0.7237, 0.4488, 0.4601], ["N", "1a", 0.7255, 0.2746, 0.7409], ["N", "1a", 0.7387, 0.9641, 0.5113], ["N", "1a", 0.7629, 0.7714, 0.7281], ["N", "1a", 0.7716, 0.7326, 0.2219], ["N", "1a", 0.7752, 0.0127, 0.0477], ["N", "1a", 0.9544, 0.4648, 0.2275], ["N", "1a", 0.9684, 0.2264, 0.4557]], "relaxed_in": "r²SCAN", "starting_structure": "a calculated one from the Materials Project"}, "ground_state": {"method": "r²SCAN", "program": "dft", "energy_above_hull_meV_per_atom": 13, "band_gap_eV": 2.29, "band_gap_with_spin_orbit_eV": 2.27, "magnetic_order": "none"}, "notes_on_the_results": {"notes": ["The remaining notes are on the crystal's structure and ground state.", "The crystal lies 13 meV per atom above another structure of this formula, one from the Materials Project in space group P1 too but with its atoms arranged differently."]}, "run_times": {"this_property": ["HSE06 single point with band energies (40 atoms, 3×3×3 k-mesh, bands at 8 k-points): 4.0 min on 32 vCPUs (Intel Xeon).", "HSE06 single point with band energies (40 atoms, 8 k-points, bands at 1 k-point): 77 s on 16 vCPUs (Intel Xeon).", "HSE06+SOC single point with band energies (40 atoms, 8 k-points, bands at 1 k-point): 9.7 min on 32 vCPUs (Intel Xeon).", "Together these used 7.6 vCPU-hours."]}}